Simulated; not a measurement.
{"formula": "AgAuGa4", "space_group": "P4/mmm", "property": "orbital make-up of the electronic states", "method": {"name": "r²SCAN, with Löwdin's projections of the states", "program": "our DFT code", "known_error": "In our tests on 61 crystals, our DFT code and VASP agreed within 0.05 eV on a centre and 1 point on a share nine times in ten, but another choice of orbitals often changes a share by 10 to 60% of itself, and typically moves a centre by 0.1 eV, or by 0.3 for an early metal's d and 0.7 for a metal's p."}, "notes": ["Our DFT code projects the states on free atoms' orbitals, made orthogonal by Löwdin's method, and our own script averages over energy, so counts and shares are approximate.", "A shell's centre is the mean energy of the middle 80% of its filled states, over all its element's atoms, and its marks are the means around their 10% and 90% points. Its count includes its share of the bonds, so a formally empty shell has one too.", "Energies are from the Fermi level, and states are counted down to −12 eV, or −17 for Ga 4s and Ga 4p. A shell may have gaps between its marks, so its centre is a mean and needn't be a level. Weight in a distant band can pull a mark far out, and the centre too.", "Densities of states are of both spins, and are converged to about 5%, except beside narrow peaks and in dips. Those at the Fermi level are averaged over about 0.1 eV, so beside a steep edge they take in its tail.", "The rest of the states lies in shells that aren't named, such as most elements' outer s, or in no orbital, as between the atoms. Most metals' empty p shells aren't projected on, so their neighbours' counts and shares take in part of that weight.", "These states are calculated without spin–orbit coupling, which would split Au 5d."], "values": {"filled_shells": {"Ag 4d": {"electrons_per_atom": 9.6, "centre_eV": -5.89, "lower_mark_eV": -6.9, "upper_mark_eV": -4.8}, "Au 5d": {"electrons_per_atom": 9.5, "centre_eV": -5.76, "lower_mark_eV": -7.1, "upper_mark_eV": -4.2}, "Ga 4s": {"electrons_per_atom": 1.3, "centre_eV": -6.15, "lower_mark_eV": -9.4, "upper_mark_eV": -1.3}, "Ga 4p": {"electrons_per_atom": 2.0, "centre_eV": -3.75, "lower_mark_eV": -8.2, "upper_mark_eV": -0.6}}, "states_at_the_fermi_level_per_eV_per_atom": 0.29, "mean_states_per_eV_per_atom_in_ranges_from_the_fermi_level": {"−1.5 to 0 eV": 0.34, "−0.3 to 0 eV": 0.31, "0 to 0.3 eV": 0.31, "0 to 1.5 eV": 0.3}, "shares_at_the_fermi_level_percent": {"Ga 4p": 66, "Ga 4s": 19, "Au 5d": 5, "Ag 4d": 3, "the rest": 7}, "states_at_the_fermi_level_per_eV_per_atom_of_its_element": {"Ag 4d": 0.055, "Au 5d": 0.083, "Ga 4s": 0.082, "Ga 4p": 0.29}}, "structure": {"cell": {"a": 4.326, "c": 6.117}, "sites": [["Ag", "1a", 0, 0, 0], ["Au", "1d", 0.5, 0.5, 0.5], ["Ga", "4i", 0, 0.5, 0.2516]], "relaxed_in": "r²SCAN", "starting_structure": "a calculated one from the Alexandria database"}, "ground_state": {"method": "r²SCAN", "program": "our DFT code", "energy_above_hull_meV_per_atom": 45, "magnetic_order": "none"}, "notes_on_the_results": {"notes": ["Within 1.5 eV of the Fermi level the density of states, per eV and atom and averaged over about 0.1 eV, is highest (0.38) at −1.15 eV. Within 1.5 eV of the Fermi level it is lowest (0.28) at +1.00 eV."]}, "run_times": {"this_property": ["Our DFT code, r²SCAN single point with density of states (6 atoms, 384 k-points, 2,475-point k-mesh for the density of states): 28 s on 4 vCPUs (AMD EPYC)."]}}